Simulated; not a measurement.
{"formula": "Ag2ZnFeF7", "space_group": "Imma", "property": "electric field gradients and quadrupole couplings", "method": {"name": "r²SCAN+U (U = 2.5 eV on Fe)", "program": "dft", "known_error": "In our tests on 74 crystals, none a known magnet or with a U, 83 quadrupole couplings lay typically 10% from the measured ones, but small ones can be far off, and in four salts with nearly degenerate d orbitals Fe's Mössbauer splittings were mostly 1.6 to 3 times too large."}, "notes": ["The gradients are for atoms at rest. Vzz is the tensor's principal value of largest size. A coupling is the size of eQVzz/h, for the isotope's tabulated quadrupole moment Q (Stone, IAEA, INDC(NDS)-0833, 2021). A site's number counts its element's sites in the structure's order.", "The gradients are those of the magnetic state, whose order, uneven filling of the orbitals or slight distortion can give a site a gradient or an asymmetry that the structure's symmetry forbids. Where it makes a site's atoms differ, the largest is given. An NQR line leaves out the hyperfine field of that order, which would split it.", "The remaining notes are on the crystal's structure and ground state.", "In our tests on five chlorides and bromides, the gap in r²SCAN with a U was up to 1.5 eV too narrow. We have tested no fluoride, whose gap may be several eV too narrow.", "r²SCAN+U can choose the wrong magnetic order, or give one to a crystal that really has none."], "values": {"sites": {"Ag1": {"Vzz_1e21_V_per_m2": -8.63, "asymmetry": 0.75}, "Ag2": {"Vzz_1e21_V_per_m2": 8.08, "asymmetry": 0.28}, "Zn": {"Vzz_1e21_V_per_m2": -3.33, "asymmetry": 0.49, "Vzz_axis": "towards a neighbouring F", "isotope": "67Zn", "quadrupole_coupling_size_MHz": 9.82, "highest_NQR_line_MHz": 2.83}, "Fe": {"Vzz_1e21_V_per_m2": 3.72, "asymmetry": 0.11}, "F1": {"Vzz_1e21_V_per_m2": 9.3, "asymmetry": 0.11}, "F2": {"Vzz_1e21_V_per_m2": 4.69, "asymmetry": 0.39}, "F3": {"Vzz_1e21_V_per_m2": 7.58, "asymmetry": 0.53}}}, "structure": {"cell": {"a": 7.467, "b": 10.398, "c": 7.572}, "sites": [["Ag", "4a", 0, 0, 0], ["Ag", "4c", 0.25, 0.25, 0.25], ["Zn", "4b", 0, 0, 0.5], ["Fe", "4d", 0.25, 0.25, 0.75], ["F", "4e", 0, 0.25, 0.8297], ["F", "8h", 0, 0.0965, 0.2723], ["F", "16j", 0.2012, 0.1205, 0.5759]], "relaxed_in": "r²SCAN+U (U = 2.5 eV on Fe)", "starting_structure": "a guess, made by putting other elements into another crystal's structure, and relaxing or resizing it with learned potentials"}, "ground_state": {"method": "r²SCAN+U", "program": "dft", "energy_above_hull_meV_per_atom": 9, "magnetic_order": "antiferromagnetic"}, "run_times": {"this_property": ["r²SCAN+U single point with electric field gradients (22 atoms, 5×5×5 k-mesh, spin-polarised): 33 s on 16 vCPUs (AMD EPYC)."]}}